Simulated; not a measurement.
{"conductor": "Pt2Si (space group I4/mmm)", "space_group": "I4/mmm (139)", "shape": "a free-standing (112) film", "atoms_in_the_bare_cut's_repeat": "Pt6Si3", "nominal_thickness_nm_at_r²SCAN's_lattice": 0.61, "series": ["The (112) films of Pt2Si (space group I4/mmm)", "Conductors' bare films of about 0.7 nm in thickness"], "about": "The ballistic conductance counts the channels that are open along the current, with the atoms at rest. It's the most that this perfect periodic structure could pass, with ideal contacts, and isn't a resistivity: a real line conducts far less once it's longer than a mean free path, and roughness can scatter its surface's states most.", "method": "Plane-wave PAW DFT in VASP, in r²SCAN, PBEsol, RPBE and PBEsol+SOC, at 450 eV, with the datasets Si and Pt, about 15 Å of vacuum and no dipole correction. The structure is r²SCAN's, and in PBEsol and RPBE it's scaled evenly to that method's own bulk volume, without being relaxed again. PBEsol+SOC adds spin–orbit coupling to PBEsol's converged potential, without further self-consistency. The self-consistent run, which gives the work function, has a Gaussian smearing of 0.06 eV, and k-points that span 60 Å or more. In its fixed potential we took the bands and their slopes at 279 k-points in r²SCAN, on a mesh that is 2 times as fine near the Fermi level. Our own script then continued each level linearly across its cell of that mesh, found the chemical potential at 300 K, and averaged the number of open channels over the electrons' energies. The bulk's values are calculated likewise, along the same direction. The nominal thickness is that of a layer that holds the conductor's atoms at the bulk's mean volume for an atom. The excess energy is at 0 K, over as much of the bulk crystal as its atoms make. 1 fΩ m² is 10⁻¹⁵ Ω m², and one quantum is 77.5 µS.", "structure_found_by": "It's a flat cut through the crystal. It keeps r²SCAN's bulk lattice along its plane, in the shortest repeat. PBEsol relaxed all its atoms, both as cut and from a shaken start with no symmetry. The shaken one ended no lower, to within 5 meV, so r²SCAN then relaxed the other. Longer repeats and other packings weren't searched, so it needn't be the lowest form, and a real film might reconstruct or break up. r²SCAN's relaxation has 0.1 eV of smearing, and k-points that span 40 Å or more. With those it also tried a start with parallel moments and one with mixed signs. No moment of 0.1 μB stayed that lowers the cell by 3 meV, so the final runs start with no spin.", "tests": "Our sums gave free electrons' exact conductance within 1% in one, two and three dimensions, but they can miscount at a node or a small gap, usually upwards, unless the mesh there is very fine. Several metals' bulk conductances are within about 1% of those that a second code, our DFT code, gave by another method, and CoSi's and CuAl2's within 3%. A finer mesh moved most tested bulks' by at most about 1%. In seven films, of Cu, Ru, Mo, NiAl, MoP, CoSi and NbAs, a cutoff of 600 eV, 5 Å more vacuum, denser k-points or a finer mesh for the bands moved r²SCAN's conductance by at most 1.1%, its excess energy by 0.4% and its work function by 0.03 eV (0.7%). ", "lab_check": "The conductance hasn't been checked against measurements. The work functions missed our check, on 24 clean faces of ten elements, in films of 1.5 nm or more, against Derry, Kern and Worth's recommended values (as arXiv:1902.07811 quotes them). On average r²SCAN's were 0.28 eV (5.9%) off, PBEsol's 0.20 eV (4.2%) and RPBE's 0.41 eV (8.7%), mostly too low, where our mark was 5%. Their changes between faces were 38 to 43% off, against a mark of 35%, though about 89% had the right sign.", "results": {"r²SCAN": {"ballistic_conductance_along": {"[11-1]": {"in_quanta_of_2e2_over_h_per_nm_of_width": 5.53, "per_area_of_the_cross_section_per_fOhm_m2": 0.701, "the_bulk's_per_fOhm_m2": 0.804, "over_the_bulk's": 0.871, "quanta_with_the_chemical_potential_shifted_by_eV": {"-0.2": 4.88, "-0.1": 5.19, "+0.1": 6.16, "+0.2": 6.69}, "conductivity_over_the_bulk's_if_all_states_had_one_lifetime": 0.831}, "[1-10]": {"in_quanta_of_2e2_over_h_per_nm_of_width": 2.27, "per_area_of_the_cross_section_per_fOhm_m2": 0.288, "the_bulk's_per_fOhm_m2": 0.539, "over_the_bulk's": 0.533, "quanta_with_the_chemical_potential_shifted_by_eV": {"-0.2": 2.44, "-0.1": 2.47, "+0.1": 2.59, "+0.2": 3.05}, "conductivity_over_the_bulk's_if_all_states_had_one_lifetime": 0.289}}, "density_of_states_at_the_chemical_potential_per_eV_and_atom_of_the_conductor": 0.215, "the_bulk's_density_of_states": 0.236, "work_function_eV": 5.15, "excess_energy_eV_per_atom": 0.474, "excess_energy_per_nominal_surface_J_m2": 1.5}, "PBEsol": {"lengths_scaled_by": 0.9962, "ballistic_conductance_along": {"[11-1]": {"in_quanta_of_2e2_over_h_per_nm_of_width": 5.59, "per_area_of_the_cross_section_per_fOhm_m2": 0.712, "the_bulk's_per_fOhm_m2": 0.813, "over_the_bulk's": 0.876, "quanta_with_the_chemical_potential_shifted_by_eV": {"-0.2": 5.02, "-0.1": 5.22, "+0.1": 6.27, "+0.2": 6.91}, "conductivity_over_the_bulk's_if_all_states_had_one_lifetime": 0.826}, "[1-10]": {"in_quanta_of_2e2_over_h_per_nm_of_width": 2.31, "per_area_of_the_cross_section_per_fOhm_m2": 0.294, "the_bulk's_per_fOhm_m2": 0.541, "over_the_bulk's": 0.543, "quanta_with_the_chemical_potential_shifted_by_eV": {"-0.2": 2.53, "-0.1": 2.43, "+0.1": 2.75, "+0.2": 3.42}, "conductivity_over_the_bulk's_if_all_states_had_one_lifetime": 0.295}}, "density_of_states_at_the_chemical_potential_per_eV_and_atom_of_the_conductor": 0.226, "the_bulk's_density_of_states": 0.248, "work_function_eV": 5.18, "excess_energy_eV_per_atom": 0.512, "excess_energy_per_nominal_surface_J_m2": 1.63}, "RPBE": {"lengths_scaled_by": 1.0118, "ballistic_conductance_along": {"[11-1]": {"in_quanta_of_2e2_over_h_per_nm_of_width": 5.54, "per_area_of_the_cross_section_per_fOhm_m2": 0.695, "the_bulk's_per_fOhm_m2": 0.784, "over_the_bulk's": 0.886, "quanta_with_the_chemical_potential_shifted_by_eV": {"-0.2": 4.9, "-0.1": 5.13, "+0.1": 6.14, "+0.2": 6.64}, "conductivity_over_the_bulk's_if_all_states_had_one_lifetime": 0.827}, "[1-10]": {"in_quanta_of_2e2_over_h_per_nm_of_width": 2.44, "per_area_of_the_cross_section_per_fOhm_m2": 0.306, "the_bulk's_per_fOhm_m2": 0.533, "over_the_bulk's": 0.573, "quanta_with_the_chemical_potential_shifted_by_eV": {"-0.2": 2.59, "-0.1": 2.57, "+0.1": 2.62, "+0.2": 3.06}, "conductivity_over_the_bulk's_if_all_states_had_one_lifetime": 0.308}}, "density_of_states_at_the_chemical_potential_per_eV_and_atom_of_the_conductor": 0.256, "the_bulk's_density_of_states": 0.258, "work_function_eV": 4.97, "excess_energy_eV_per_atom": 0.369, "excess_energy_per_nominal_surface_J_m2": 1.14}, "PBEsol+SOC": {"lengths_scaled_by": 0.9962, "ballistic_conductance_along": {"[11-1]": {"in_quanta_of_2e2_over_h_per_nm_of_width": 5.09, "per_area_of_the_cross_section_per_fOhm_m2": 0.648, "the_bulk's_per_fOhm_m2": 0.757, "over_the_bulk's": 0.856, "quanta_with_the_chemical_potential_shifted_by_eV": {"-0.2": 4.84, "-0.1": 4.8, "+0.1": 5.96, "+0.2": 6.6}, "conductivity_over_the_bulk's_if_all_states_had_one_lifetime": 0.787}, "[1-10]": {"in_quanta_of_2e2_over_h_per_nm_of_width": 2.32, "per_area_of_the_cross_section_per_fOhm_m2": 0.295, "the_bulk's_per_fOhm_m2": 0.515, "over_the_bulk's": 0.573, "quanta_with_the_chemical_potential_shifted_by_eV": {"-0.2": 2.46, "-0.1": 2.33, "+0.1": 2.79, "+0.2": 3.56}, "conductivity_over_the_bulk's_if_all_states_had_one_lifetime": 0.301}}, "density_of_states_at_the_chemical_potential_per_eV_and_atom_of_the_conductor": 0.249, "the_bulk's_density_of_states": 0.263}}, "agreement_on_the_conductance_per_area": {"[11-1]": {"range_across_methods_as_percent_of_their_mean": 9, "it_is": "below the bulk's in every method"}, "[1-10]": {"range_across_methods_as_percent_of_their_mean": 6, "it_is": "below the bulk's in every method"}}, "inside_the_film": {"about": "In r²SCAN. The shares of the conductance along [11-1] weigh each state by its projections on the atoms' spheres, which favour d orbitals.", "layers": 3, "spacings_of_the_top_layers_in_the_bulk_and_here_A": [[2.037, 1.959], [2.037, 1.959]], "percent_of_the_conductance_by_layer_from_the_top": [["Pt2Si", 36.6], ["Pt2Si", 26.7], ["Pt2Si", 36.6]]}, "structure_in_r²SCAN": {"repeat_A": [[4.0832, 0.0, 0.0], [0.0, 5.5815, 0.0]], "currents'_directions": {"[11-1]": [1.0, 0.0, 0.0], "[1-10]": [0.0, 1.0, 0.0]}, "atoms_A": [["Pt", 2.175, 1.355, 7.617], ["Pt", 2.175, 4.226, 7.617], ["Si", 0.134, 0.0, 7.538], ["Pt", 0.134, 4.169, 9.55], ["Pt", 0.134, 1.412, 9.55], ["Si", 2.176, 2.791, 9.55], ["Pt", 2.176, 1.355, 11.483], ["Pt", 2.176, 4.226, 11.483], ["Si", 0.135, 0.0, 11.562]]}, "run_times": ["r²SCAN relaxation of a bulk crystal, in VASP, 2 runs (3 atoms): 96 to 104 s each on 16 vCPUs (AMD EPYC, Intel Xeon).", "r²SCAN bands of a bulk crystal, in VASP (3 atoms): 668 s on 32 vCPUs (AMD EPYC).", "PBEsol relaxation of a bulk crystal, in VASP, 2 runs (3 atoms): 15 to 35 s each on 16 vCPUs (AMD EPYC).", "PBEsol bands of a bulk crystal, in VASP (3 atoms): 210 s on 32 vCPUs (AMD EPYC).", "RPBE relaxation of a bulk crystal, in VASP, 2 runs (3 atoms): 19 to 112 s each on 16 vCPUs (AMD EPYC, Intel Xeon).", "RPBE bands of a bulk crystal, in VASP (3 atoms): 232 s on 32 vCPUs (Intel Xeon).", "PBEsol bands with spin–orbit coupling of a bulk crystal, in VASP (3 atoms): 2,504 s on 32 vCPUs (AMD EPYC).", "PBEsol relaxation of a film, in VASP, 2 runs (9 atoms): 104 to 299 s each on 16 vCPUs (Intel Xeon).", "r²SCAN relaxation of a film, in VASP (9 atoms): 454 s on 16 vCPUs (AMD EPYC).", "r²SCAN single point of a film, in VASP, 2 runs (9 atoms): 300 to 838 s each on 16 vCPUs (AMD EPYC).", "r²SCAN bands of a film, in VASP (9 atoms): 1,270 s on 16 vCPUs (AMD EPYC).", "r²SCAN single point of a bulk crystal, in VASP (3 atoms): 472 s on 16 vCPUs (AMD EPYC).", "PBEsol bands of a film, in VASP (9 atoms): 827 s on 16 vCPUs (Intel Xeon).", "PBEsol single point of a bulk crystal, in VASP (3 atoms): 155 s on 16 vCPUs (AMD EPYC).", "RPBE bands of a film, in VASP (9 atoms): 1,148 s on 16 vCPUs (AMD EPYC).", "RPBE single point of a bulk crystal, in VASP (3 atoms): 181 s on 16 vCPUs (AMD EPYC).", "PBEsol bands with spin–orbit coupling of a film, in VASP (9 atoms): 4,348 s on 16 vCPUs (AMD EPYC)."]}